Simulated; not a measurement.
{"formula": "MoAl5", "space_group": "P6_322", "property": "Seebeck coefficient against doping and temperature", "of": {"carriers": "electrons"}, "method": {"name": "Boltzmann equation at a constant relaxation time, on r²SCAN's bands with spin–orbit coupling", "program": "The DFT code and BoltzTraP2 26.3.1", "known_error": "In our tests on six undoped semimetals at 300 K, it had the wrong sign in four, and missed the measured coefficients by 9 to 177 μV/K. In later tests with the DFT code on ScAs and WSi₂, whose bands overlap by over 1 eV, it had the right signs, and missed their small coefficients by up to 7 μV/K. Our only test on a doped crystal whose bands overlap by over 0.1 eV in r²SCAN was Cu₃SbSe₄, which is really a semiconductor, and there it missed measured coefficients by up to 340 μV/K. Our checks add no k-points between the lines that a note describes, so a value can occasionally be off by several times what they show, above all where many bands cross near an edge, as in a supercell."}, "notes": ["Each mass is that of one parabolic band with as many electrons and the same conductivity or Seebeck coefficient. Those are of the electrons alone, and count the undoped crystal's own among them.", "The values without an axis are for grains of all orientations side by side.", "While one sign of carrier conducts, the coefficient depends on how the relaxation time changes with energy, and not on its length. The second set of values has scattering in proportion to the density of states, which in doped crystals missed measurements by more, nearly always falling short, and sometimes had the wrong sign. Among undoped semimetals it had the measured sign in CoSi, NbP, NbAs, TaAs and ScAs, but on r²SCAN's bands not in Fe₂VAl.", "Doping only moves the Fermi level in the static crystal's bands, which is crude at 10²¹ per cm³. Phonon drag and polarons are left out, and whether the crystal can be so doped or so heated isn't calculated."], "caution": "Some of these results are doubtful; see the notes after them.", "structure": {"cell": {"a": 4.872, "c": 8.835}, "sites": [["Mo", "2c", "1/3", "2/3", 0.25], ["Al", "2b", 0, 0, 0.25], ["Al", "2d", "1/3", "2/3", 0.75], ["Al", "6g", 0.6626, 0, 0]], "relaxed_in": "r²SCAN", "starting_structure": "a measured one from the Crystallography Open Database"}, "values": {"net_doping_per_cm3": [1e+18, 1e+19, 1e+20, 1e+21], "seebeck_coefficient_microvolt_per_K": {"300 K": [0, 0, 0, 0], "600 K": [-1, -1, -1, 0], "900 K": [-2, -2, -1, 0]}, "seebeck_coefficient_with_scattering_by_density_of_states_microvolt_per_K": {"300 K": [8, 8, 8, 7], "600 K": [13, 13, 13, 14], "900 K": [14, 14, 15, 19]}, "seebeck_coefficient_by_axis_microvolt_per_K": {"a": {"300 K": [2, 2, 2, 2], "600 K": [3, 3, 3, 5], "900 K": [4, 4, 4, 7]}, "c": {"300 K": [-5, -5, -6, -5], "600 K": [-11, -11, -10, -10], "900 K": [-15, -15, -15, -14]}}, "conductivity_over_relaxation_time_1e18_per_ohm_m_s": {"300 K": [290, 290, 290, 290], "600 K": [290, 290, 290, 290], "900 K": [290, 290, 290, 290]}, "conductivity_over_relaxation_time_by_axis_1e18_per_ohm_m_s": {"a": {"300 K": [310, 310, 310, 300], "600 K": [310, 310, 310, 300], "900 K": [310, 310, 310, 300]}, "c": {"300 K": [250, 250, 260, 270], "600 K": [250, 250, 260, 270], "900 K": [250, 250, 260, 270]}}, "undoped_seebeck_coefficient_microvolt_per_K": {"300 K": 0, "600 K": -1, "900 K": -2}, "undoped_seebeck_coefficient_with_scattering_by_density_of_states_microvolt_per_K": {"300 K": 8, "600 K": 13, "900 K": 14}, "undoped_seebeck_coefficient_by_axis_microvolt_per_K": {"a": {"300 K": 2, "600 K": 3, "900 K": 4}, "c": {"300 K": -5, "600 K": -11, "900 K": -15}}, "undoped_conductivity_over_relaxation_time_1e18_per_ohm_m_s": {"300 K": 290, "600 K": 290, "900 K": 290}, "undoped_conductivity_over_relaxation_time_by_axis_1e18_per_ohm_m_s": {"a": {"300 K": 310, "600 K": 310, "900 K": 310}, "c": {"300 K": 250, "600 K": 250, "900 K": 250}}, "undoped_carriers_of_each_sign_per_cm3": {"300 K": 2.8e+21, "600 K": 2.8e+21, "900 K": 2.8e+21}, "fermi_level_above_the_conduction_band_bottom_eV": {"300 K": [1.09, 1.09, 1.1, 1.18], "600 K": [1.09, 1.09, 1.1, 1.18], "900 K": [1.08, 1.08, 1.09, 1.17]}, "conductivity_mass_in_electron_masses": {"300 K": [0.6, 0.6, 0.6, 0.6], "600 K": [0.6, 0.6, 0.6, 0.6], "900 K": [0.6, 0.6, 0.6, 0.61]}, "seebeck_mass_in_electron_masses": {"300 K": [0.81, 0.82, 0.83, 0.92], "600 K": [0.81, 0.81, 0.82, 0.89], "900 K": [0.8, 0.8, 0.81, 0.85]}, "highest_power_factor_over_relaxation_time_1e10_W_per_m_K2_s": {"300 K": 0.0033, "600 K": 0.017, "900 K": 0.078}, "doping_at_that_power_factor_per_cm3": {"300 K": 1e+17, "600 K": 1e+17, "900 K": 1e+17}, "seebeck_coefficient_at_that_power_factor_microvolt_per_K": {"300 K": 0, "600 K": -1, "900 K": -2}, "overlap_of_these_bands_eV": 1.63}, "ground_state": {"method": "r²SCAN", "program": "dft", "energy_above_hull_meV_per_atom": 0, "magnetic_order": "none"}, "notes_on_the_results": {"notes": ["The undoped crystal's own electrons and holes change the coefficient by 10 μV/K or more up to 10²¹ per cm³ at 300 K, up to 10²¹ at 600 K and up to 10²¹ at 900 K, and the second set's often at heavier doping and lower temperature too. Those values hang on the overlap, and on giving electrons and holes the same relaxation time. HSE06 gives these bands no gap.", "The bands have an overlap of 1.63 eV, against an overlap of 1.63 eV without spin–orbit coupling. A narrow gap or an overlap can change much with the method, and these results with it.", "Within 0.3 eV of their bottom, the conduction bands have minima at A (one valley). Valleys with a barrier of under 15 meV between them count as one. Where two bands cross, the interpolation can make the crossing look like a valley.", "The sums count the calculated bands' states within 1.2 eV of the band edges, with BoltzTraP2's limit on the Fermi function's argument (fd._FD_XMAX) set to 60. For the second set, our script finds the mean squared velocity at each energy in bins of 0.005 meV, on up to eight randomly shifted k-meshes.", "BoltzTraP2 interpolated the bands from 3,667 k-points that symmetry leaves distinct, and misses further points in and around the overlap by about 1 meV. The crystal's lattice planes lie up to 8.8 Å apart, so each k-point near a band edge was put on a line of 20 across the zone, at right angles to those planes. As a check, the sums were repeated with lines of half as many, and with a Fourier series that is smoother from one line to the next, and on a coarser mesh of the interpolated bands, each time with other random shifts. That changes the given tables of Seebeck coefficients and conductivities by 1% or less, with a coefficient's size taken as at least 86 μV/K and at most 500.", "If the real crystal has a gap, even HSE06 may leave it too narrow or closed, since the structure was relaxed without one, which can move the bonds that set it.", "The undoped values hang on the overlap, and the coefficient above all on the assumption that electrons and holes have the same relaxation time. At 600 and 900 K the two sets disagree even in its sign, so the bands alone don't settle it.", "The highest power factor is sought among the dopings of 10¹⁷ to 10²¹ per cm³ that give the coefficient the carriers' own sign, and leave the Fermi level within 0.5 eV of the overlap. At 300, 600 and 900 K it is still rising at one of those limits. At 300, 600 and 900 K its coefficient is under 100 μV/K in size, so the carriers' own conduction of heat would leave a poor thermoelectric."]}, "run_times": {"this_property": ["r²SCAN+SOC single point with band energies, 16 runs (12 atoms, 405 k-points): from 13 s (bands at 30 k-points) to 4.6 min (bands at 250 k-points) on 16 vCPUs, summing to 23 min.", "BoltzTraP2, band interpolation and Boltzmann transport, 3 runs (12 atoms, 32 bands): from 4.2 min (3,147 irreducible k-points) to 5.8 min (3,667 irreducible k-points) on 16 vCPUs, summing to 15 min.", "BoltzTraP2, band interpolation and Boltzmann transport (12 atoms, 32 bands, 3,667 irreducible k-points): 3.4 min on 4 vCPUs (AMD EPYC).", "BoltzTraP2, band interpolation and search for valleys (12 atoms, 32 bands, 677 irreducible k-points): 28 s on 4 vCPUs (Intel Xeon).", "Together these used 10 vCPU-hours."]}}